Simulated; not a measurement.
{"what": "The passage of one Sn atom through monolayer 1H-WSe₂ with O in place of one Se of the upper face.", "series": ["Metals through monolayer 1H-WSe₂ with O in place of one Se of the upper face (the metal changes)", "Sn through openings in monolayer 1H-WSe₂ (the opening changes)", "Sn through sheets with O in place of one chalcogen of the upper face (the sheet changes)"], "method": "Plane-wave PAW DFT in our DFT code, with a smooth cutoff about 540 eV, Gaussian smearing of 0.01 eV, a dipole correction and a search for lower electronic states at each minimum and top. Structures, and every value that names no other method, are from r²SCAN+rVV10 on Γ alone, at its own lattice constant. The values of HSE06+rVV10, rev-vdW-DF2, RPBE are single points at those structures, and not their own minima or saddles. HSE06's rVV10 has our DFT code's own fitted damping. RPBE has no dispersion. Each value under energies includes the change that r²SCAN+rVV10 gave on a Γ-centred 3×3 k-mesh. The periodic cell is neutral, with one guest, and the sheet free-standing, with no substrate, metal film or field. Energies are static, with no zero-point or thermal terms, and with collinear spin and no spin–orbit coupling.", "search": "The learned potential PET-MAD-S 1.6 proposed the structures: it dropped the atom on up to ten spots of each face (or of one, where they're alike) and put it at 16 random places in the sheet, all within 2.5 Å of the defect's middle, and relaxed 14 ways through, of which 3 had their minima relaxed in DFT. The minima and tops given here were then relaxed in r²SCAN+rVV10, with every atom free and the cell fixed, the tops by a climbing elastic band. The atom was also dropped into the widest channel in r²SCAN+rVV10 itself. The path is the lowest over all those hops, which may be joined through copies by symmetry. Hops that looked far lower than the highest weren't climbed. No path was tried on which the atom stays behind in place of one of the sheet's, so a lower route may exist.", "lab_check": "The barriers are unchecked, as we found no measured one for a metal's passage through a known opening. Against related measurements, mostly on supported sheets or bulk crystals, r²SCAN+rVV10 missed two of our marks. Taking a top under the free atom's energy plus 0.3 eV as passable, it gave 4 of 5 reported outcomes (3 of them inferred with DFT's help), but not the only one that was blocked, Au at bilayer silica. For K on graphene it gave a binding 46% (0.46 eV) stronger, and a height just over 7% lower, than those on graphite, against marks of 25% and 7%. It met our marks on 6 bond lengths in graphene's holes (1.2% off on average; 4 are EXAFS fits of N-doped carbon powders) and on adatoms' sites and magnetism (5 of 6 right, but not Co's site).", "known_errors": "The search can miss a lower path or minimum. A second one, with other random starts and twice the effort, moved 5 of 58 random cases' barriers by over 0.1 eV: one down by 0.4 eV (53%), and four up by 8 to 14%. Another learned potential led DFT to a barrier over 0.1 eV lower in 2 of 27 (by 4 to 5%), and to such a deeper minimum in 1 of 28 (by 7% of its binding). Cells about twice as large moved 10 barriers by 0.05 eV on average (1.5% of their mean, but 45% of the smallest), and their binding energies by up to 7%, though the cases that depend most on the k-mesh weren't among them. In 4 cases VASP, on the same structures, differed by up to 0.02 eV in the barrier (at most 8%) and up to 0.13 eV in the binding energy (29% of that one).", "definitions": "A minimum counts if the guest has pulled none of the sheet's atoms from its place and lies within 3.3 Å of the defect's axis, or else only where no other was found. A landing is the lowest such one that an atom dropped from that side relaxed into, which can lie within the sheet, or at which the proposed paths stopped at over 2.2 Å from the middle on that side, if the way from there has the same top. A barrier is the path's top over that landing, so it leaves out the energy to get away again afterwards. The binding energy is the free atom's and the empty sheet's, less that of the deepest minimum that counts, which needn't lie on the path. A height is over the sheet's middle plane, as that lies about the atom. The solid metal is β-Sn.", "empty_sheet": {"cell": "W27Se53O1", "unstrained_lattice_constant_A": 3.299, "faces_are_alike": false, "widest_straight_channel_radius_to_the_nuclei_A": 1.84, "cell_moment_muB": {"r²SCAN+rVV10": 0.0, "HSE06+rVV10": 0.0, "rev-vdW-DF2": 0.0, "RPBE": 0.0}, "highest_filled_and_lowest_empty_level_from_the_upper_vacuum_eV": {"r²SCAN+rVV10": [-5.39, -3.72], "HSE06+rVV10": [-5.61, -3.57]}, "about": "This is the lowest form that was found from starts near the plain cut. One whose atoms have hopped to other sites could be lower.", "largest_move_as_the_opening_relaxed_A": 0.24}, "free_atom_moment_muB": {"r²SCAN+rVV10": 2.0, "HSE06+rVV10": 2.0, "rev-vdW-DF2": 2.0, "RPBE": 2.0}, "outcome": "In r²SCAN+rVV10 the cell's moment is 2 μB at the upper landing and 0 at the top, so the barrier assumes that the spin changes freely on the way.", "energies": {"barrier_from_above_eV": {"r²SCAN+rVV10": 4.96, "HSE06+rVV10": 4.6, "rev-vdW-DF2": 5.01, "RPBE": 5.23}, "barrier_from_below_eV": {"r²SCAN+rVV10": 4.73, "HSE06+rVV10": 4.34, "rev-vdW-DF2": 4.76, "RPBE": 5.26}, "binding_energy_eV": {"r²SCAN+rVV10": 1.15, "HSE06+rVV10": 1.16, "rev-vdW-DF2": 1.16, "RPBE": 0.39}, "top_over_the_free_atom_eV": {"r²SCAN+rVV10": 3.82, "HSE06+rVV10": 3.44, "rev-vdW-DF2": 3.85, "RPBE": 4.83}, "deepest_minimum_over_the_solid_metal_eV": {"r²SCAN+rVV10": 2.24}, "top_over_the_solid_metal_eV": {"r²SCAN+rVV10": 7.21}, "deepest_minimum_over_an_adatom_on_the_perfect_sheet_eV": {"r²SCAN+rVV10": -0.16, "HSE06+rVV10": -0.18, "rev-vdW-DF2": -0.18, "RPBE": 0.07}, "top_over_an_adatom_on_the_perfect_sheet_eV": {"r²SCAN+rVV10": 4.8, "HSE06+rVV10": 4.42, "rev-vdW-DF2": 4.82, "RPBE": 5.29}}, "agreement": {"barrier_from_above": "The 4 functionals span 0.63 eV (13% of r²SCAN+rVV10's value), and agree on the sign.", "binding_energy": "The 4 functionals span 0.77 eV (67% of r²SCAN+rVV10's value), and agree on the sign.", "top_over_the_free_atom": "The 4 functionals span 1.39 eV (36% of r²SCAN+rVV10's value), and agree on the sign."}, "rates": {"about": "log₁₀ of the passages a second of an atom at the upper landing, by Arrhenius's law with an assumed, and not calculated, attempt frequency of 10¹³ per second. It leaves out getting away on the far side, and the atom's leaving by easier ways.", "at_100_C": {"r²SCAN+rVV10": -54.0, "HSE06+rVV10": -49.1, "rev-vdW-DF2": -54.7, "RPBE": -57.6, "spread_in_decades": 8.5}, "at_400_C": {"r²SCAN+rVV10": -24.1, "HSE06+rVV10": -21.4, "rev-vdW-DF2": -24.5, "RPBE": -26.2, "spread_in_decades": 4.7}}, "landing_from_above": {"height_A": 3.39, "nearest_neighbours_A": {"O": [2.28]}, "guest_hirshfeld_moment_muB": 1.19, "guest_bader_charge_e": 0.4, "largest_move_of_a_sheet_atom_A": 0.06, "cell_moment_muB": {"r²SCAN+rVV10": 2.0, "HSE06+rVV10": 2.0, "rev-vdW-DF2": 2.0, "RPBE": 2.0}, "highest_filled_and_lowest_empty_level_from_the_upper_vacuum_eV": {"r²SCAN+rVV10": [-4.15, -3.68], "HSE06+rVV10": [-4.25, -3.56]}}, "landing_from_below": {"height_A": -4.4, "nearest_neighbours_A": {"Se": [2.67]}, "guest_hirshfeld_moment_muB": 1.47, "guest_bader_charge_e": 0.19, "largest_move_of_a_sheet_atom_A": 0.03, "cell_moment_muB": {"r²SCAN+rVV10": 2.0, "HSE06+rVV10": 2.0, "rev-vdW-DF2": 2.0, "RPBE": 2.0}, "highest_filled_and_lowest_empty_level_from_the_upper_vacuum_eV": {"r²SCAN+rVV10": [-4.6, -3.72], "HSE06+rVV10": [-4.77, -3.58]}}, "top_of_the_path": {"height_A": -0.96, "nearest_neighbours_A": {"Se": [2.4, 2.6], "W": [2.52, 2.75, 2.93]}, "guest_hirshfeld_moment_muB": 0.0, "guest_bader_charge_e": 0.7, "sheet_bonds_opened": ["Se–W from 2.54 to 3.12 Å", "Se–W from 2.55 to 3.47 Å", "Se–W from 2.53 to 4.63 Å"], "sheet_bonds_made": ["Se–W from 4.05 to 2.74 Å", "Se–W from 4.08 to 2.81 Å"], "largest_move_of_a_sheet_atom_A": 1.33, "cell_moment_muB": {"r²SCAN+rVV10": 0.0, "HSE06+rVV10": 0.0, "rev-vdW-DF2": 0.0, "RPBE": 0.0}, "highest_filled_and_lowest_empty_level_from_the_upper_vacuum_eV": {"r²SCAN+rVV10": [-4.83, -4.04], "HSE06+rVV10": [-5.04, -3.93]}, "energy_of_bending_the_sheet_alone_eV": 7.11}, "path": {"about": "From above to below, in r²SCAN+rVV10, without the finer mesh. Energies count from the landing from above, and the images' include the smearing's entropy.", "steps": [{"minimum_eV": 0.0, "height_A": 3.39, "nearest_neighbours_A": {"O": [2.28]}}, {"hop": "climbed", "top_eV": 4.64, "images_height_A": [3.39, 3.19, 2.86, 2.61, 2.17, 1.38, 0.79, 0.33, 0.05], "images_eV": [0.0, 0.45, 0.95, 1.38, 3.36, 4.64, 4.25, 3.86, 3.71], "images_cell_moment_muB": [2.0, 2.0, 0.0, 0.0, 0.0, 0.0, 0.0, 0.0, 0.0]}, {"minimum_eV": 3.71, "height_A": 0.05, "nearest_neighbours_A": {"Se": [2.47, 2.49], "W": [2.5, 2.76, 2.79]}}, {"hop": "climbed", "top_eV": 4.92, "images_height_A": [0.05, -0.35, -0.96, -1.34, -2.07, -2.81, -3.65, -4.22, -4.32], "images_eV": [3.71, 4.04, 4.92, 4.02, 4.09, 2.23, 1.0, 0.28, 0.17], "images_cell_moment_muB": [0.0, 0.0, 0.0, 0.0, 0.0, 0.0, 2.0, 2.0, 2.0], "its_dips_relaxed": [{"minimum_eV": 4.02, "height_A": -1.34, "nearest_neighbours_A": {"Se": [2.4, 2.45], "W": [2.57, 2.93, 2.96]}}]}, {"minimum_eV": 0.17, "height_A": -4.32, "nearest_neighbours_A": {"Se": [2.7]}}, {"hop": "not climbed, as it looked far lower than the highest"}, {"minimum_eV": 0.22, "height_A": -4.4, "nearest_neighbours_A": {"Se": [2.67]}}], "crosses_this_far_from_the_axis_A": 2.5, "higher_paths_tops_eV": [5.19]}, "structures": {"about": "Cartesian positions in Å, from r²SCAN+rVV10, of the guest and of 24 of the sheet's atoms about its way.", "cell": [[14.846, 8.572, 0.0], [-14.846, 8.572, 0.0], [0.0, 0.0, 17.0]], "empty": ["W 3.28 -1.89 -0.03", "W 1.55 0.89 -0.09", "Se 3.20 0.01 1.63", "Se 3.30 0.01 -1.69", "W -1.55 0.89 -0.09", "O 0.00 0.00 0.94", "Se 0.00 0.00 -1.90", "W -3.29 3.79 0.00", "Se -1.61 2.77 1.63", "Se -1.66 2.85 -1.69", "W 0.00 3.79 -0.03", "Se 1.61 2.77 1.63", "Se 1.66 2.85 -1.69", "Se 0.00 5.67 1.67", "W 3.29 3.79 0.00", "W -3.28 -1.89 -0.03", "Se -1.59 -2.78 1.63", "Se -1.64 -2.86 -1.69", "W 0.00 -1.79 -0.09", "Se 1.59 -2.78 1.63", "Se 1.64 -2.86 -1.69", "W -4.93 0.96 0.00", "Se -3.20 0.01 1.63", "Se -3.30 0.01 -1.69"], "landing_from_above": ["Sn 0.00 0.00 3.27", "W 3.27 -1.89 -0.02", "W 1.58 0.91 -0.09", "Se 3.20 0.01 1.65", "Se 3.30 0.01 -1.70", "W -1.58 0.91 -0.09", "O 0.00 0.00 1.00", "Se 0.00 0.00 -1.86", "W -3.28 3.79 0.00", "Se -1.61 2.77 1.65", "Se -1.66 2.85 -1.70", "W 0.00 3.77 -0.02", "Se 1.61 2.77 1.65", "Se 1.66 2.85 -1.70", "Se 0.00 5.68 1.67", "W 3.28 3.79 0.00", "W -3.27 -1.89 -0.02", "Se -1.59 -2.78 1.64", "Se -1.64 -2.86 -1.70", "W 0.00 -1.82 -0.09", "Se 1.59 -2.78 1.65", "Se 1.64 -2.86 -1.70", "W -4.92 0.95 0.00", "Se -3.20 0.01 1.65", "Se -3.30 0.01 -1.70"], "landing_from_below": ["Sn -0.01 0.02 -4.56", "W 3.27 -1.89 -0.03", "W 1.57 0.91 -0.08", "Se 3.21 0.01 1.64", "Se 3.30 0.02 -1.70", "W -1.57 0.91 -0.08", "O 0.00 0.00 0.91", "Se 0.00 0.00 -1.88", "W -3.29 3.79 0.01", "Se -1.61 2.77 1.64", "Se -1.66 2.85 -1.70", "W 0.00 3.78 -0.03", "Se 1.61 2.77 1.64", "Se 1.66 2.85 -1.70", "Se 0.00 5.67 1.67", "W 3.29 3.79 0.01", "W -3.27 -1.89 -0.03", "Se -1.60 -2.78 1.64", "Se -1.63 -2.86 -1.70", "W 0.00 -1.81 -0.08", "Se 1.60 -2.78 1.64", "Se 1.63 -2.86 -1.70", "W -4.93 0.95 0.01", "Se -3.21 0.01 1.64", "Se -3.30 0.02 -1.69"], "top_of_the_path": ["Sn -0.91 1.61 -1.23", "W 3.37 -1.94 -0.05", "W 1.75 0.84 -0.26", "Se 3.24 0.01 1.58", "Se 3.50 -0.05 -1.78", "W -1.66 -0.43 0.05", "O 0.28 -0.13 0.80", "Se 0.45 -0.36 -2.24", "W -3.38 3.95 -0.16", "Se -1.64 2.83 1.25", "Se -1.81 3.57 -2.27", "W 0.04 4.01 -0.27", "Se 1.53 2.76 1.41", "Se 1.79 2.91 -1.87", "Se -0.02 5.70 1.59", "W 3.29 3.82 -0.07", "W -3.67 -2.06 0.10", "Se -1.57 -2.66 1.64", "Se -1.69 -2.74 -1.54", "W 0.35 -1.99 -0.12", "Se 1.76 -2.82 1.72", "Se 1.84 -3.04 -1.78", "W -5.05 0.96 0.05", "Se -3.41 -0.06 1.76", "Se -3.52 -0.16 -1.61"]}, "run_times": ["relaxation with r²SCAN+rVV10 in our DFT code (3 atoms): 8 s on 8 vCPUs (AMD EPYC).", "starting structures, relaxed by the learned potential PET-MAD-S 1.6 (81 atoms): 41 s on 4 vCPUs (AMD EPYC).", "r²SCAN+rVV10 relaxations in our DFT code, with searches for lower electronic states, 19 runs (81 to 82 atoms): 166 to 1,735 s each on 16 vCPUs (AMD EPYC, Intel Xeon).", "a search for resting places and paths, by the learned potential PET-MAD-S 1.6 (82 atoms): 1,401 s on 8 vCPUs (AMD EPYC).", "r²SCAN+rVV10 climbing elastic band in our DFT code, with a search for lower electronic states at its top, 5 runs (82 atoms): 2,185 to 5,827 s each on 16 vCPUs (AMD EPYC, Intel Xeon).", "single points in our DFT code, with searches for lower electronic states, by r²SCAN+rVV10, rev-vdW-DF2, RPBE, 5 runs (1 to 82 atoms): 248 to 1,663 s each on 16 vCPUs (AMD EPYC).", "HSE06+rVV10 single point in our DFT code, started from r²SCAN+rVV10's, with searches for lower electronic states, 3 runs (82 atoms): 41 to 67 s each on one H100.", "single points in our DFT code, with searches for lower electronic states, by r²SCAN+rVV10 (81 atoms): 1,498 s on 16 vCPUs (Intel Xeon).", "HSE06+rVV10 single point in our DFT code, started from r²SCAN+rVV10's, with searches for lower electronic states, 2 runs (1 to 81 atoms): 38 to 51 s each on one H200.", "r²SCAN+rVV10 relaxation of the solid metal in our DFT code (2 atoms): 47 s on 8 vCPUs (AMD EPYC)."]}